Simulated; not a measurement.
{"formula": "La3CuSnS7", "space_group": "P6_3", "property": "Seebeck coefficient against doping and temperature", "of": {"carriers": "holes"}, "method": {"name": "Boltzmann equation at a constant relaxation time, on HSE06's bands with spin–orbit coupling, as our own script fitted them to its levels and r²SCAN's", "program": "The DFT code and BoltzTraP2 26.3.1", "known_error": "In our only tests with gaps over 1 eV in r²SCAN, on three oxides and TiCoSb, whose gaps reach 2.2 eV, it fell short of all 14 measured coefficients, typically by a third."}, "notes": ["BoltzTraP2 interpolated the bands from 185 k-points that symmetry leaves distinct, and misses further points near the edges by about 4 meV.", "Each mass is that of one parabolic band with as many holes and the same conductivity or Seebeck coefficient.", "The values without an axis are for grains of all orientations side by side.", "While one sign of carrier conducts, the coefficient depends on how the relaxation time changes with energy, and not on its length. The second set of values has scattering in proportion to the density of states, which in doped crystals missed measurements by more, nearly always falling short, and sometimes had the wrong sign.", "The highest power factor is sought among the dopings of 10¹⁷ to 10²¹ per cm³ that give the coefficient the carriers' own sign, and leave the Fermi level within 0.5 eV of the gap.", "Doping only moves the Fermi level in the static crystal's bands, which is crude at 10²¹ per cm³. Phonon drag and polarons are left out, and whether the crystal can be so doped or so heated isn't calculated.", "The remaining notes are on the crystal's structure and ground state.", "r²SCAN puts Cu's and Ag's filled d levels too high, so such a compound's gap is typically 0.6 to 1.1 eV too narrow, and can close."], "structure": {"cell": {"a": 10.334, "c": 6.137}, "sites": [["La", "6c", 0.1352, 0.3569, 0], ["Cu", "2a", 0, 0, 0.0492], ["Sn", "2b", "1/3", "2/3", 0.4246], ["S", "2b", "1/3", "2/3", 0.8091], ["S", "6c", 0.0917, 0.5743, 0.2602], ["S", "6c", 0.0962, 0.2489, 0.5345]], "relaxed_in": "r²SCAN", "starting_structure": "a calculated one from the Materials Project"}, "values": {"net_doping_per_cm3": [1e+18, 1e+19, 1e+20, 1e+21], "seebeck_coefficient_microvolt_per_K": {"300 K": [580, 383, 201, 61], "600 K": [674, 476, 281, 97], "900 K": [717, 519, 321, 127]}, "seebeck_coefficient_with_scattering_by_density_of_states_microvolt_per_K": {"300 K": [492, 297, 125, 16], "600 K": [604, 406, 214, 46], "900 K": [662, 464, 267, 82]}, "seebeck_coefficient_by_axis_microvolt_per_K": {"a": {"300 K": [578, 382, 198, 54], "600 K": [669, 470, 275, 89], "900 K": [708, 510, 312, 116]}, "c": {"300 K": [588, 392, 220, 96], "600 K": [713, 515, 321, 138], "900 K": [762, 564, 366, 175]}}, "conductivity_over_relaxation_time_1e18_per_ohm_m_s": {"300 K": [0.019, 0.19, 1.8, 12], "600 K": [0.013, 0.13, 1.3, 9.4], "900 K": [0.0092, 0.092, 0.9, 6.9]}, "conductivity_over_relaxation_time_by_axis_1e18_per_ohm_m_s": {"a": {"300 K": [0.026, 0.26, 2.4, 16], "600 K": [0.017, 0.17, 1.7, 12], "900 K": [0.012, 0.12, 1.1, 8.5]}, "c": {"300 K": [0.0061, 0.06, 0.55, 5.6], "600 K": [0.0052, 0.052, 0.51, 4.8], "900 K": [0.0044, 0.044, 0.43, 3.9]}}, "fermi_level_below_the_valence_band_top_eV": {"300 K": [-0.11, -0.05, 0.02, 0.14], "600 K": [-0.29, -0.17, -0.04, 0.11], "900 K": [-0.49, -0.31, -0.13, 0.07]}, "conductivity_mass_in_electron_masses": {"300 K": [1.5, 1.5, 1.6, 2.3], "600 K": [2.1, 2.1, 2.2, 3.0], "900 K": [3.0, 3.1, 3.1, 4.1]}, "seebeck_mass_in_electron_masses": {"300 K": [1.9, 2.0, 2.1, 2.1], "600 K": [2.0, 2.0, 2.0, 1.7], "900 K": [1.9, 1.9, 1.9, 1.6]}, "highest_power_factor_over_relaxation_time_1e10_W_per_m_K2_s": {"300 K": 7.9, "600 K": 13, "900 K": 14}, "doping_at_that_power_factor_per_cm3": {"300 K": 3e+20, "600 K": 3e+20, "900 K": 5e+20}, "seebeck_coefficient_at_that_power_factor_microvolt_per_K": {"300 K": 140, "600 K": 181, "900 K": 191}, "gap_of_these_bands_eV": 2.86}, "ground_state": {"method": "r²SCAN", "program": "dft", "energy_above_hull_meV_per_atom": 0, "magnetic_order": "none"}, "notes_on_the_results": {"notes": ["The bands are r²SCAN's, corrected by a fit to HSE06's own levels at 46 k-points. Near the edges the fit misses a point that is left out of it by about 12 meV, on average.", "The bands have a gap of 2.86 eV, against a gap of 2.09 eV in r²SCAN with spin–orbit coupling. HSE06 places f bands only roughly, so these results would be unreliable if the narrow f bands of La lay near a band edge, which this calculation doesn't tell.", "Within 0.3 eV of their top, the valence bands have maxima at a point near k = (0, 0, 0.17) (2 valleys), at Γ (one valley, 0.06 eV lower) and at A (one valley, 0.14 eV lower). Here k is in the reciprocal axes of the conventional cell. Near the valence band's top the fit misses one of HSE06's own levels by 40 meV, so a valley there may be only the fit's, and the holes' masses and coefficients may be well off. Near the conduction band's bottom the fit misses one of HSE06's own levels by 42 meV. Valleys with a barrier of under 15 meV between them count as one."]}, "run_times": {"this_property": ["r²SCAN+SOC single point with band energies, 8 runs (24 atoms, 36 k-points): from 35 s (bands at 4 k-points) to 2.0 min (bands at 37 k-points) on 16 vCPUs, summing to 11 min.", "Gaussian-process model of a hybrid's correction to the bands, 4 runs: 1 to 4 s each on 4 vCPUs (AMD EPYC), summing to 10 s.", "HSE06+SOC single point with band energies, 7 runs (24 atoms, 12 k-points, bands at 6 k-points, light settings): 5.0 to 7.1 min each on 32 vCPUs (AMD EPYC), summing to 44 min.", "BoltzTraP2, band interpolation and Boltzmann transport (24 atoms, 50 bands, 185 irreducible k-points): 9 s on 4 vCPUs (AMD EPYC).", "BoltzTraP2, band interpolation and search for valleys (24 atoms, 50 bands, 185 irreducible k-points): 3 s on 4 vCPUs (AMD EPYC).", "Together these used 27 vCPU-hours."]}}